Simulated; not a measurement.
{"formula": "Ti2Ta8Ru", "space_group": "C2/m", "property": "magnetic ground state among collinear orders", "method": {"name": "r²SCAN", "program": "dft", "known_error": "On metals with no moment on V to Ni or in an f shell in our tests, it told rightly whether a magnet has a net moment or is an antiferromagnet in 4 of 7, gave moments to 7 of 18 that have no magnetic order, and made weak magnets' moments several times too large. Its competing phases and elements may have used any of our builds. Put on one zero, their energies agreed within 0.13 meV per atom in nine of ten, but about one magnetic run in fifty ended in another state."}, "notes": ["The moments are spins alone, and a site's is that within a sphere whose radius is about 0.4 of its atom's shortest bond.", "A label such as Ta1 counts that element's sites, in the structure's order.", "The values with spin–orbit coupling rest on a further run, with no atom moved and the spins started along c. All the others leave it out."], "values": {"magnetic_order": "antiferromagnetic", "kind_of_order_is_decided_in_this_method": false, "net_moment_μB_per_formula_unit": 0.0, "site_moments_μB": {"Ti": [0.29, -0.29], "Ta1": [0.05, -0.05], "Ta2": [0.06, -0.06], "Ta3": [0.04, -0.04]}, "with_spin_orbit": {"sizes_of_spin_moments_μB": {"Ti": 0.23}}, "without_it_on_the_same_k_points": {"sizes_of_spin_moments_μB": {"Ti": 0.26}}}, "structure": {"cell": {"a": 15.359, "b": 4.588, "c": 5.407, "beta": 90.01}, "sites": [["Ti", "4i", 0.36, 0, 0.8137], ["Ta", "4i", 0.089, 0, 0.442], ["Ta", "4i", 0.1766, 0, 0.9076], ["Ta", "4i", 0.2719, 0, 0.3574], ["Ta", "4i", 0.4558, 0, 0.2675], ["Ru", "2a", 0, 0, 0]], "relaxed_in": "r²SCAN", "starting_structure": "a calculated one from the Alexandria database"}, "ground_state": {"method": "r²SCAN", "program": "dft", "energy_above_hull_meV_per_atom": 84}, "notes_on_the_results": {"notes": ["The magnetic order is undecided, since the lowest states are too close to rank with confidence. The values are for one of them. Spins are opposed in all of the Ti–Ti pairs at 4.55 Å and in none at 4.59 Å. The spins form alternating (100) layers, 3.4 to 4.3 Å apart. DFT often gives a metal weak moments that the real one lacks, so this one's may not be real.", "This is the lowest state found from 14 collinear starts. With the two compared states relaxed and with the full k-points, this state lies 1.9 meV per Ti below the state without moments."]}}